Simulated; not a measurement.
{"formula": "K2WBr2Cl4", "space_group": "I4/m", "property": "effective masses", "method": {"name": "r²SCAN+U+rVV10 without spin–orbit coupling or phonons, as the bare bands' conductivity masses, averaged over each edge's carriers at 300 K", "program": "The DFT code and BoltzTraP2 26.3.1"}, "notes": ["A carrier's mass is the harmonic mean over directions.", "The distance to the next band is the least at one k-point, among the states within 0.1 eV of the edge.", "Spin–orbit coupling on its heavy atoms can change the masses markedly.", "Spin–orbit coupling splits a degenerate valence top, and can make the holes' density-of-states mass lighter.", "The moments are held in their order, which a real crystal may have lost at 300 K. Another order, even of nearly the same energy, can halve or double a heavy mass.", "Values are capped at 50 mₑ. A heavier mass is only rough, and the interpolation's noise can make it far too light.", "These masses can depend strongly on the U, and with the same U two codes differed by a quarter in one of our tests. Real carriers in such a crystal may hop as small polarons, which are left out.", "The remaining notes are on the crystal's structure and ground state.", "The magnetic orders were compared without spin–orbit coupling, which is strong on W, and can change which is lowest.", "r²SCAN+U+rVV10 can choose the wrong magnetic order, or give one to a crystal that really has none."], "caution": "Some of these results are doubtful; see the notes after them.", "structure": {"cell": {"a": 6.79, "c": 10.77}, "sites": [["K", "4d", 0, 0.5, 0.25], ["W", "2a", 0, 0, 0], ["Br", "4e", 0, 0, 0.2412], ["Cl", "8h", 0.184, 0.298, 0]], "relaxed_in": "r²SCAN+U+rVV10 (U = 3 eV on W)", "starting_structure": "a calculated one, made by putting other elements into a structure from the Materials Project or the Crystallography Open Database and relaxing it with the learned potential PET-OMat"}, "values": {"electron_mass_mₑ": 2.2, "electron_masses_by_direction_mₑ": {"in the ab plane": 1.5, "along c": "over 50"}, "electron_density_of_states_mass_mₑ": 3.1, "effective_density_of_conduction_states_at_300_K_per_cm3": 1.4e+20, "distance_to_the_next_conduction_band_of_its_spin_eV": 1.0, "hole_mass_mₑ": 12, "hole_masses_by_direction_mₑ": {"in the ab plane": 11, "along c": 18}, "hole_density_of_states_mass_mₑ": 12, "effective_density_of_valence_states_at_300_K_per_cm3": 1e+21, "distance_to_the_next_valence_band_of_its_spin_eV": 0.0}, "ground_state": {"method": "r²SCAN+U+rVV10", "program": "dft", "energy_above_hull_meV_per_atom": 0, "magnetic_order": "antiferromagnetic"}, "notes_on_the_results": {"notes": ["Electrons: 1.48 mₑ in the ab plane and 93000 along c, with a harmonic mean of 2.22. Their density-of-states mass, with all bands and valleys, is 3.07 mₑ. At the edge's own wavevector, the next band of its spin lies 1.02 eV higher. Among the states within 0.1 eV of the edge, that vertical distance falls to about 1.00 eV.", "Two bands of one spin meet at the valence top, to within 5 meV.", "The magnetic cell is twice as large as the crystal's primitive cell. That folds the bands, so the next band can be the same one, brought from another wavevector.", "The remaining notes are on the crystal's structure and ground state.", "The gap in r²SCAN+U+rVV10 may be too narrow, but a U on Mo or W can also open a gap in a crystal that is really a metal."], "on_the_method": {"known_error": "We have no test on magnets or on bands as narrow as its holes', whose masses depend strongly on the functional and the U, and whose real carriers often hop as small polarons."}}, "run_times": {"this_property": ["r²SCAN+U+rVV10 single point with band energies, 5 runs (18 atoms, 100 k-points, spin-polarised): from 17 s (bands at 21 k-points) to 73 s (bands at 320 k-points) on 16 vCPUs (AMD EPYC), summing to 3.7 min.", "BoltzTraP2, band interpolation and Boltzmann transport (18 atoms, 6 bands, 237 irreducible k-points): 3 s on 4 vCPUs (Intel Xeon).", "Together these used 59 vCPU-minutes."]}}